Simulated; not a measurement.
{"layers_of": "Br", "formula": "Br", "series": "Only the coverage changes.", "face": "ε-TaN(10-11)", "about": "Part of a network of reactions for the thermal atomic layer deposition of TaN on itself. The slab was cut from the crystal at rev-vdW-DF2's lattice (a = 5.210, c = 2.913 Å), and is 9.2 Å thick, with its lowest 58% of atoms held and N outermost. In rev-vdW-DF2 it had the lowest surface energy of 12 endings with the film's own formula, of 4 low-index faces that aren't polar, each in its smallest cell. In rev-vdW-DF2's tests of this slab with Cl, CO and an adatom, a finer k-mesh than the energies' moved an energy of adsorption by up to 0.02 eV (0.7%), a wider cell (where the site was the same) by 0.006 eV (0.3%), and more held layers by 0.03 eV (1.1%), where the percentages are of those energies' mean size. Vibrations are taken on a rigid slab, so by the reduced mass the stretch of a bond to one of its N, other than H's, can be a quarter or more too low. The film is taken to be this form of the crystal, though it may grow in another, or be amorphous.", "method": "Plane-wave PAW DFT in our DFT code. rev-vdW-DF2 made the structures and vibrations, from starts that learned potentials proposed, and r²SCAN+rVV10, optB88-vdW and RPBE are single points on those structures. optB88-vdW is close kin to rev-vdW-DF2, so their agreement shows little. RPBE has no dispersion, so it binds large fragments too weakly, to the slab and to each other. A star marks what is adsorbed. Energies are electronic, with no zero-point energy unless they say so. PET-MAD ran with D3 dispersion. The slab is Ta48N48, with its lowest 56 atoms held, in a cell of 1.12 nm² by 25 Å, with a dipole correction. Its k-mesh is 2×2 shifted for structures and 3×3 shifted for energies, which are extrapolated from a Gaussian smearing of 0.2 eV. Each energy had a search for lower electronic states. rev-vdW-DF2's also tested for a magnet, and the other methods have spin only where it found one. Each layer is the lowest that was found with every copy whole and touching the slab, and with no atom of the slab over about 1.8 Å from its site. It has to repeat with the cell, so an order that doesn't fit is missed. Copies may not come within bonding distance, of about 1.25 single bonds, except by metal, Si or B atoms, or as bare P. Nothing here tests a layer against breaking up, or against a compound of the film.", "known_errors": ["Against 9 binding energies of H, O and small molecules on Ru, Rh and Ir, derived from measurements, the mean absolute error was 0.33 eV (29% of the mean size) in rev-vdW-DF2, 0.49 (43%) in r²SCAN+rVV10, 0.33 (29%) in optB88-vdW and 0.29 (25%) in RPBE. In rev-vdW-DF2, all of them were too strong. RPBE's error is mostly that of NH₃ and two alkanes, which it binds too weakly or not at all. In rev-vdW-DF2, 7 differences between them of over 0.2 eV (0.61 on average) were 25% off, and 100% had the right sign. So rev-vdW-DF2 missed our pass mark (0.2 eV and 25%, with differences under 50% off and 85% right in sign). Trends between faces are barely tested. No measured case had a halogen, a precursor or a large ligand, or was on Mo or a compound.", "Against the 7 densest layers seen in vacuum on Ru and Rh, the mean absolute error was 0.10 of a layer (17% of the mean size) in rev-vdW-DF2, 0.14 (23%) in r²SCAN+rVV10, 0.10 (17%) in optB88-vdW and 0.08 (14%) in RPBE. Ours end where one more molecule binds by under 30 kT, partly at assumed temperatures, and Cl's and Br's were 56% and 31% too dense in rev-vdW-DF2, though slow sticking may limit the measured ones. Against 2 measured falls of binding with coverage on Ru, the mean absolute error was 0.18 eV (41% of the mean size) in rev-vdW-DF2, 0.15 (34%) in r²SCAN+rVV10, 0.18 (40%) in optB88-vdW and 0.07 (16%) in RPBE. So rev-vdW-DF2 met our pass mark (20% in the layers, and 0.2 eV and 50% in the falls). No measured case was of a large ligand, or on Mo or a compound.", "For 42 random fragments and faces, a search twice as long from another seed differed by 0.010 eV a copy on average over 216 counts (4% of their mean change with coverage), and 0.24 at worst, where no atom of the slab had moved by over 0.8 Å. Where one had, it was 0.037 eV a copy on average over 69 counts (11% of their mean change with coverage), and 0.23 at worst.", "In 54 random cases with no spin in the narrower cells, VASP's r²SCAN+rVV10 gave the changes in a copy's mean energy with coverage within 0.011 eV of this program's on average (2.4% of their mean size), and 0.05 eV at worst."], "search": "At each count the learned potential PET-MAD began 64 to 128 relaxations, of ordered and random arrangements and of changes to the lowest. Another learned potential also ranked the lowest, with short anneals. DFT relaxed up to 4 of each count, and a lower one may exist.", "reaction": "½ Br2(g) → Br*", "how_to_read": "A further copy's energy is the mean for those added since the row before. Structures have z from the clean slab's highest atom. Only the last listed copy vibrates, with everything else still, and it needn't be a typical one.", "clean_face_in_rev-vdW-DF2": {"sides_Å": [[10.74, 0.0], [0.0, 10.42]], "repeats_of_its_smallest_cell": 4, "work_function_eV": 4.28, "highest_atoms_Å": "N 3.90 6.23 -2.36; N 9.27 8.84 -2.36; N 3.90 1.02 -2.36; N 9.27 3.63 -2.36; N 3.04 3.61 -1.82; N 8.41 6.21 -1.82; N 3.04 8.82 -1.82; N 8.41 1.00 -1.82; Ta 4.98 2.63 -1.22; Ta 10.35 5.23 -1.22; Ta 4.98 7.84 -1.22; Ta 10.35 0.02 -1.22; Ta 1.49 2.60 -0.89; Ta 6.86 5.21 -0.89; Ta 1.49 7.81 -0.89; Ta 6.86 0.00 -0.89; N 1.63 5.80 -0.83; N 7.01 8.41 -0.83; N 1.64 0.59 -0.83; N 7.01 3.20 -0.83; Ta 3.73 5.24 -0.56; Ta 9.10 7.85 -0.56; Ta 3.73 0.03 -0.56; Ta 9.10 2.64 -0.56; N 10.74 3.59 0.00; N 5.37 6.20 0.00; N 10.74 8.80 0.00; N 5.37 0.99 0.00"}, "layers": [{"copies": 1, "per_nm²": 0.9, "each_further_copy_eV": {"rev-vdW-DF2": -3.05, "r²SCAN+rVV10": -3.34, "optB88-vdW": -3.1, "RPBE": -2.63, "range": "0.71 eV, 23% of their mean size (0.29 eV without RPBE)", "signs": "agree"}, "in_rev-vdW-DF2": {"copies_by_their_bonds": {"Br to 2 Ta": 1}, "bonds_to_the_slab_Å": {"Br–Ta": "2.62 to 2.91"}, "mean_bader_charge_e": -0.57, "work_function_eV": 4.42, "largest_move_of_a_slab_atom_Å": 0.06, "the_last_copy's_wavenumbers_cm-1": "49 77 163", "structure_Å": "Br 2.90 8.90 1.46"}}, {"copies": 2, "per_nm²": 1.8, "each_further_copy_eV": {"rev-vdW-DF2": -3.07, "r²SCAN+rVV10": -3.38, "optB88-vdW": -3.12, "RPBE": -2.63, "range": "0.75 eV, 25% of their mean size (0.31 eV without RPBE)", "signs": "agree"}, "mean_of_all_copies_eV": {"rev-vdW-DF2": -3.06, "r²SCAN+rVV10": -3.36, "optB88-vdW": -3.11, "RPBE": -2.63}, "in_rev-vdW-DF2": {"copies_by_their_bonds": {"Br to 2 Ta": 2}, "bonds_to_the_slab_Å": {"Br–Ta": "2.62 to 2.91"}, "to_the_nearest_other_copy_Å": "5.21", "mean_bader_charge_e": -0.56, "work_function_eV": 4.49, "largest_move_of_a_slab_atom_Å": 0.07, "the_last_copy's_wavenumbers_cm-1": "46 78 164", "structure_Å": "Br 8.29 6.28 1.45; Br 8.29 1.07 1.45"}}, {"copies": 4, "per_nm²": 3.6, "each_further_copy_eV": {"rev-vdW-DF2": -3.06, "r²SCAN+rVV10": -3.36, "optB88-vdW": -3.11, "RPBE": -2.62, "range": "0.74 eV, 24% of their mean size (0.30 eV without RPBE)", "signs": "agree"}, "mean_of_all_copies_eV": {"rev-vdW-DF2": -3.06, "r²SCAN+rVV10": -3.36, "optB88-vdW": -3.11, "RPBE": -2.62}, "in_rev-vdW-DF2": {"copies_by_their_bonds": {"Br to 2 Ta": 4}, "bonds_to_the_slab_Å": {"Br–Ta": "2.62 to 2.90"}, "to_the_nearest_other_copy_Å": "5.21", "mean_bader_charge_e": -0.56, "work_function_eV": 4.62, "largest_move_of_a_slab_atom_Å": 0.07, "the_last_copy's_wavenumbers_cm-1": "49 79 163", "structure_Å": "Br 8.28 6.26 1.44; Br 8.28 1.05 1.44; Br 2.91 3.66 1.44; Br 2.90 8.87 1.44"}}, {"copies": 5, "per_nm²": 4.5, "each_further_copy_eV": {"rev-vdW-DF2": -1.88, "r²SCAN+rVV10": -2.09, "optB88-vdW": -1.93, "RPBE": -1.37, "range": "0.72 eV, 40% of their mean size (0.21 eV without RPBE)", "signs": "agree"}, "mean_of_all_copies_eV": {"rev-vdW-DF2": -2.83, "r²SCAN+rVV10": -3.1, "optB88-vdW": -2.88, "RPBE": -2.37}, "in_rev-vdW-DF2": {"copies_by_their_bonds": {"Br to 2 Ta": 4, "Br to 1 Ta": 1}, "bonds_to_the_slab_Å": {"Br–Ta": "2.47 to 3.00"}, "to_the_nearest_other_copy_Å": "3.44 to 4.94", "mean_bader_charge_e": -0.53, "work_function_eV": 4.95, "largest_move_of_a_slab_atom_Å": 0.22, "the_last_copy_is_bonded": "Br to 2 Ta", "the_last_copy's_wavenumbers_cm-1": "42 122 172", "structure_Å": "Br 8.37 1.03 1.44; Br 2.38 1.32 1.66; Br 8.35 6.30 1.46; Br 2.93 4.72 1.86; Br 3.98 8.58 1.26"}}, {"copies": 6, "per_nm²": 5.4, "each_further_copy_eV": {"rev-vdW-DF2": -1.84, "r²SCAN+rVV10": -2.02, "optB88-vdW": -1.89, "RPBE": -1.26, "range": "0.76 eV, 43% of their mean size (0.18 eV without RPBE)", "signs": "agree"}, "mean_of_all_copies_eV": {"rev-vdW-DF2": -2.66, "r²SCAN+rVV10": -2.92, "optB88-vdW": -2.71, "RPBE": -2.19}, "in_rev-vdW-DF2": {"copies_by_their_bonds": {"Br to 2 Ta": 4, "Br to 1 Ta": 2}, "bonds_to_the_slab_Å": {"Br–Ta": "2.46 to 2.94"}, "to_the_nearest_other_copy_Å": "3.43 to 3.55", "mean_bader_charge_e": -0.5, "work_function_eV": 5.24, "largest_move_of_a_slab_atom_Å": 0.23, "the_last_copy_is_bonded": "Br to 1 Ta", "the_last_copy's_wavenumbers_cm-1": "58 63 205", "structure_Å": "Br 4.00 8.56 1.24; Br 9.44 6.00 1.25; Br 8.31 2.11 1.86; Br 7.83 9.14 1.66; Br 2.44 1.30 1.66; Br 2.96 4.72 1.87"}}, {"copies": 7, "per_nm²": 6.3, "each_further_copy_eV": {"rev-vdW-DF2": -1.62, "r²SCAN+rVV10": -1.81, "optB88-vdW": -1.62, "RPBE": -0.85, "range": "0.96 eV, 65% of their mean size (0.19 eV without RPBE)", "signs": "agree"}, "mean_of_all_copies_eV": {"rev-vdW-DF2": -2.51, "r²SCAN+rVV10": -2.76, "optB88-vdW": -2.56, "RPBE": -2.0}, "in_rev-vdW-DF2": {"copies_by_their_bonds": {"Br to 2 Ta": 5, "Br to 1 Ta": 2}, "bonds_to_the_slab_Å": {"Br–Ta": "2.46 to 2.92"}, "to_the_nearest_other_copy_Å": "3.32 to 3.57", "mean_bader_charge_e": -0.49, "work_function_eV": 5.34, "largest_move_of_a_slab_atom_Å": 0.25, "the_last_copy_is_bonded": "Br to 2 Ta", "the_last_copy's_wavenumbers_cm-1": "73 94 158", "structure_Å": "Br 4.19 8.69 1.25; Br 9.32 5.97 1.24; Br 8.38 2.20 1.90; Br 7.89 9.22 1.63; Br 4.81 3.56 1.21; Br 2.44 5.79 1.89; Br 2.34 1.34 1.63"}}, {"copies": 8, "per_nm²": 7.1, "each_further_copy_eV": {"rev-vdW-DF2": -1.42, "r²SCAN+rVV10": -1.56, "optB88-vdW": -1.39, "RPBE": -0.6, "range": "0.96 eV, 77% of their mean size (0.17 eV without RPBE)", "signs": "agree"}, "mean_of_all_copies_eV": {"rev-vdW-DF2": -2.38, "r²SCAN+rVV10": -2.61, "optB88-vdW": -2.41, "RPBE": -1.82}, "in_rev-vdW-DF2": {"copies_by_their_bonds": {"Br to 2 Ta": 4, "Br to 1 Ta": 4}, "bonds_to_the_slab_Å": {"Br–Ta": "2.56 to 2.67"}, "to_the_nearest_other_copy_Å": "3.30", "mean_bader_charge_e": -0.48, "work_function_eV": 5.52, "largest_move_of_a_slab_atom_Å": 0.24, "the_last_copy_is_bonded": "Br to 1 Ta", "the_last_copy's_wavenumbers_cm-1": "74 98 168", "structure_Å": "Br 4.44 8.68 1.20; Br 4.44 3.47 1.20; Br -0.93 0.87 1.20; Br -0.93 6.08 1.20; Br 2.49 6.10 1.83; Br 2.49 0.88 1.83; Br 7.86 8.70 1.83; Br 7.86 3.49 1.83"}}, {"copies": 9, "per_nm²": 8.0, "each_further_copy_eV": {"rev-vdW-DF2": -0.17, "r²SCAN+rVV10": -0.32, "optB88-vdW": -0.15, "RPBE": 0.67, "range": "0.99 eV, 302% of their mean size (0.17 eV without RPBE)", "signs": "differ, but only by RPBE's"}, "mean_of_all_copies_eV": {"rev-vdW-DF2": -2.13, "r²SCAN+rVV10": -2.36, "optB88-vdW": -2.16, "RPBE": -1.55}, "in_rev-vdW-DF2": {"copies_by_their_bonds": {"Br to 2 Ta": 4, "Br to 3 Ta": 3, "Br to 1 Ta": 2}, "bonds_to_the_slab_Å": {"Br–Ta": "2.55 to 3.24"}, "to_the_nearest_other_copy_Å": "3.05 to 3.49", "mean_bader_charge_e": -0.47, "work_function_eV": 5.41, "largest_move_of_a_slab_atom_Å": 0.3, "the_last_copy_is_bonded": "Br to 3 Ta", "the_last_copy's_wavenumbers_cm-1": "116 174 177", "structure_Å": "Br 8.02 8.09 2.00; Br 8.03 4.14 1.58; Br 2.83 5.80 2.00; Br 2.03 9.09 1.52; Br 9.29 0.84 1.27; Br 2.24 1.90 1.58; Br 4.86 3.56 1.14; Br 5.06 8.90 1.18; Br -0.31 6.24 1.14"}}, {"copies": 10, "per_nm²": 8.9, "mean_of_all_copies_eV": {"rev-vdW-DF2": -1.92, "r²SCAN+rVV10": -2.14, "optB88-vdW": -1.95, "RPBE": -1.32}, "in_rev-vdW-DF2": {"copies_by_their_bonds": {"Br to 2 Ta": 5, "Br to 3 Ta": 3, "Br to 1 Ta": 2}, "bonds_to_the_slab_Å": {"Br–Ta": "2.54 to 3.15"}, "to_the_nearest_other_copy_Å": "2.98 to 3.23", "mean_bader_charge_e": -0.48, "work_function_eV": 5.34, "largest_move_of_a_slab_atom_Å": 0.98, "the_last_copy_is_bonded": "Br to 3 Ta", "the_last_copy's_wavenumbers_cm-1": "138 171 179", "structure_Å": "Br 2.74 5.79 1.90; Br 2.60 1.54 1.55; Br 7.41 6.32 1.54; Br 7.65 9.53 1.59; Br 8.19 2.99 2.01; Br 4.99 3.60 1.16; Br 1.21 8.79 2.25; Br 4.27 8.66 1.21; Br 10.21 0.76 1.04; Br -0.38 6.28 1.16"}}, {"copies": 12, "per_nm²": 10.7, "mean_of_all_copies_eV": {"rev-vdW-DF2": -1.53, "r²SCAN+rVV10": -1.73, "optB88-vdW": -1.58, "RPBE": -0.93}, "in_rev-vdW-DF2": {"copies_by_their_bonds": {"Br to 2 Ta": 5, "Br to 1 Ta": 4, "Br to 3 Ta": 3}, "bonds_to_the_slab_Å": {"Br–Ta": "2.51 to 3.14"}, "to_the_nearest_other_copy_Å": "2.97 to 3.22", "mean_bader_charge_e": -0.47, "work_function_eV": 5.39, "largest_move_of_a_slab_atom_Å": 1.47, "the_last_copy_is_bonded": "Br to 2 Ta", "the_last_copy's_wavenumbers_cm-1": "106 130 172", "structure_Å": "Br 9.44 3.15 3.16; Br 10.28 6.18 1.14; Br 2.92 6.04 1.90; Br 1.22 8.87 1.92; Br 6.88 1.30 1.88; Br 3.53 0.72 2.10; Br 4.68 3.39 1.06; Br 4.64 8.57 1.09; Br 9.85 11.11 1.01; Br 1.61 3.10 1.66; Br 7.31 5.13 1.77; Br 8.06 8.55 1.80"}}], "denser_layers": "With 13 copies PET-MAD's relaxations left no such layer: two copies came within bonding distance (20 starts); a copy rose out of contact with the slab (12 starts). DFT didn't try that count. So the last row is where the search ended, and a real layer may saturate before or after it.", "whether_the_methods_agree_on_further_copies": {"margin_eV": 0.05, "on_each_member's_sign": {"agree": 7, "disagree": 1}, "on_each_pair's_order": {"agree": 24, "disagree": 0, "too_close_to_tell": 4}}, "doubts": ["Some of these results are doubtful; see the notes after them."], "notes_on_the_results": {"doubts": ["With 10, 12 in the cell, atoms of the slab move by up to 1.5 Å, which the listed structures don't show. So those energies include a lifting of atoms or a rebuilding of the face, which wasn't searched for itself. They can lie several eV a cell above the lowest, so no further copy's energy is listed between such a row and the next."]}, "run_times": ["a search for a fragment's layers with the learned potential PET-MAD (112 atoms): 2,346 s on 16 vCPUs (AMD EPYC).", "anneals by molecular dynamics, and relaxations with a learned potential, and not DFT, 10 runs (97 to 108 atoms): 80 to 121 s each on one shared H100.", "relaxations with a learned potential, and not DFT, 10 runs (97 to 108 atoms): 1 to 2 s each on one shared H100.", "rev-vdW-DF2 relaxation of a slab in our DFT code, 33 runs (96 to 108 atoms): 67 to 721 s each on 16 vCPUs (AMD EPYC, Intel Xeon).", "rev-vdW-DF2 single point on a slab in our DFT code, with a search for lower electronic states, 12 runs (96 to 108 atoms): 51 to 1,561 s each on 16 vCPUs (AMD EPYC, Intel Xeon).", "r²SCAN+rVV10 single point on a slab in our DFT code, with a search for lower electronic states, 11 runs (96 to 108 atoms): 232 to 911 s each on 16 vCPUs (AMD EPYC, Intel Xeon).", "optB88-vdW single point on a slab in our DFT code, with a search for lower electronic states, 11 runs (96 to 108 atoms): 71 to 515 s each on 16 vCPUs (AMD EPYC, Intel Xeon).", "RPBE single point on a slab in our DFT code, with a search for lower electronic states, 11 runs (96 to 108 atoms): 64 to 255 s each on 16 vCPUs (AMD EPYC, Intel Xeon).", "rev-vdW-DF2 force constants of an adsorbate by finite differences in our DFT code, 10 runs (97 to 108 atoms): 129 to 481 s each on 16 vCPUs (AMD EPYC, Intel Xeon)."]}